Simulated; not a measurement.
{"material": "amorphous Al₅₅B₄₅ oxynitride with 10% N", "family": "silicate glasses and oxynitrides", "design": {"base": "Al", "second": "B", "second_percent": 45, "third": null, "third_percent": 0, "fourth": null, "fourth_percent": 0, "nitrogen": 10}, "nominal_atomic_percent": {"Al": 22.65, "B": 18.53, "N": 5.88, "O": 52.94}, "method": "The learned potential PET-MAD-S 1.6 cooled 6 melts of about 102 atoms (starting temperature 3300 to 3900 K) at 91 to 110 K/ps, with its pressure corrected to DFT's, to 45% of their starting temperature, and then to 300 K in a few ps. r²SCAN+rVV10 then relaxed each glass's atoms and volume at 0 K. Springs kept the hot anions from pairing. So fast a quench leaves more disorder than a real glass has, and the composition may really crystallise or unmix. VASP then calculated the cells in r²SCAN+rVV10 at one k-point, without spin. A cell counts as relaxed if no force is over 0.15 eV/Å. A learned potential proposes how the ions follow a strain or a field, and directions in which it slides are pinned. That can leave one cell's modulus a fifth too high. The moduli are Voigt's averages, an upper bound. Neighbours are counted within 1.32 times the cation's usual distance to its three nearest anions, and their means are over the cations. The mean bond length averages each kind of bond's median. The formation energy is from the elements' crystals and molecules, whose runs had their own cutoff and k-meshes, with no correction. The electrons' responses are plain r²SCAN's. The spectrum is of independent electrons on a finer mesh, with the empty bands raised by HSE06's shift. Tauc's line is fitted where α is 30,000 to 200,000 per cm, and no gap is given where it ends well below the cells' lowest transitions. The index is at 633 nm, from ε∞ in a finite field, with that spectrum's dispersion.", "check_against_measurements": {"summary": "Against measurements on dense films and bulk glasses of oxides and oxynitrides, this method's mean error, and its root-mean-square error in a change, were: density 1% low and 5% (45 cases); Young's modulus 18% low and 21% (29 cases); index 1% high and 3% (34 cases); dielectric constant κ 3% low and 37% (76 cases); Tauc gap 13% low and 23% (31 cases, and 1 with no value). Over amorphous materials of all sorts, they were 1% high and 2% for 50 bond lengths, and 1% high and 13% for 53 coordination numbers. No formation energy or thermal conductivity was compared.", "properties": {"density": {"bar": "met", "least_change_taken_as_resolved": "12%"}, "Young's modulus": {"bar": "missed, with an error in a change of 21% (23% among films), against a bar of 11% and 64% for predicting no change", "least_change_taken_as_resolved": "26%"}, "refractive index": {"bar": "missed, with an error in a change of 4.1% among films, against a bar of 3.5% and 19% for predicting no change", "least_change_taken_as_resolved": "7%"}, "dielectric constant κ": {"bar": "missed, with an error in a change of 37% (45% among films), against a bar of 15% and 90% for predicting no change", "least_change_taken_as_resolved": "57%"}, "Tauc gap": {"bar": "missed, with an error in a change of 23%, against a bar of 9% and 39% for predicting no change", "least_change_taken_as_resolved": "26%"}, "mean bond length": {"bar": "missed, with an error in a change of 2.7% among films, against a bar of 2% and 22% for predicting no change", "least_change_taken_as_resolved": "4%"}, "mean coordination number": {"bar": "missed, with an error in a change of 13% (15% among films), against a bar of 10% and 69% for predicting no change", "least_change_taken_as_resolved": "17%"}}}, "density_g_per_cm3": {"mean": 2.618, "standard_error": 0.05, "cells": 6}, "youngs_modulus_gpa": {"mean": 106.669, "standard_error": 9.215, "cells": 6}, "refractive_index": {"mean": 1.619, "standard_error": 0.007, "cells": 4}, "static_dielectric_constant": {"mean": 6.119, "standard_error": 0.177, "cells": 4}, "tauc_gap_ev": {"mean": 6.028, "standard_error": 0.287, "cells": 4}, "mean_coordination": {"mean": 3.905, "standard_error": 0.047, "cells": 6}, "mean_bond_length_angstrom": {"mean": 1.672, "standard_error": 0.004, "cells": 6}, "formation_energy_ev_per_atom": {"mean": -2.694, "standard_error": 0.008, "cells": 6}, "reuss_lower_bound_on_youngs_modulus_gpa": 95.442, "neighbours": {"Al": {"N": {"number": 0.42, "median_distance_angstrom": 1.868}, "O": {"number": 4.196, "median_distance_angstrom": 1.821}}, "B": {"N": {"number": 0.544, "median_distance_angstrom": 1.447}, "O": {"number": 2.5, "median_distance_angstrom": 1.379}}, "N": {"Al": {"number": 1.611, "median_distance_angstrom": 1.868}, "B": {"number": 1.722, "median_distance_angstrom": 1.447}}, "O": {"Al": {"number": 1.787, "median_distance_angstrom": 1.821}, "B": {"number": 0.88, "median_distance_angstrom": 1.379}}}, "spectrum": {"note": "Near and below the gap it includes the defect states that so fast a quench leaves.", "photon_energy_ev": [5.0, 5.5, 6.0, 6.5, 7.0, 7.5, 8.0, 8.5, 9.0], "epsilon_2": [0.0, 0.01, 0.049, 0.095, 0.227, 0.392, 0.827, 1.079, 1.464]}, "notes_on_the_results": {"remarks": ["HSE06's highest filled and lowest empty levels at Γ, which may be a defect's, lie 5.03, 5.41, 5.69, 5.18 eV apart in the cells. It puts the six levels on each side of the gap 1.05 eV further apart, on average, than r²SCAN does.", "Tauc's line is fitted to the cells' mean r²SCAN spectrum of independent electrons, raised by that much, where α is 30,000 to 200,000 cm⁻¹. α first reaches 10,000 cm⁻¹ at 6.30 eV and 100,000 cm⁻¹ at 7.70 eV.", "The cells' own indices are 1.631, 1.631, 1.607, 1.608, and those cells' mean density is 2.565 g/cm³."]}, "run_times": ["melt and quench on the learned potential PET-MAD-S 1.6 (with VASP's single points, to correct its pressure), 6 runs (102 atoms): 5,255 to 8,296 s each on 4 vCPUs (AMD EPYC).", "r²SCAN+rVV10 relaxation in VASP, 6 runs (102 atoms): 294 to 327 s each on 16 vCPUs (AMD EPYC).", "r²SCAN response to a field in VASP, 4 runs (102 atoms): 407 to 855 s each on 16 vCPUs (AMD EPYC, Intel Xeon).", "r²SCAN+rVV10 force constants in VASP, 4 runs (102 atoms): 487 to 730 s each on 16 vCPUs (AMD EPYC).", "r²SCAN+rVV10 elastic constants in VASP, 6 runs (102 atoms): 530 to 1,111 s each on 16 vCPUs (AMD EPYC, Intel Xeon).", "HSE06 levels in VASP, 4 runs (102 atoms): 68 to 129 s each on 16 vCPUs (AMD EPYC, Intel Xeon).", "r²SCAN optical spectrum in VASP, 4 runs (102 atoms): 299 to 766 s each on 16 vCPUs (AMD EPYC, Intel Xeon)."]}